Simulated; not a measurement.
{"series": "Capture at the levels of Cr_Ga in β-Ga₂O₃", "what_changes": "the charge", "about": "These values are gathered from the members' own records, and the series may have further members that aren't given here. A pair of members is compared in the methods that have both. The methods disagree on it if two put it in opposite orders, each by more than any stated margin, and it's otherwise too close to tell if one is within that margin. Signs are counted likewise. A percentage is null where the mean size is within the margin. Agreement between methods doesn't show that they're right.", "quantities": [{"quantity": "the level above the valence band, in eV", "methods_and_checks": ["DFT, in supercells of 120 to 224 sites, with the screened hybrid HSE06, r²SCAN with 1/ε∞ of exact exchange (DD-r²SCAN), the middle-range hybrid HISS and plain r²SCAN. Each has its own band edges and its own curves, along the line between the two charges' minima. A small v is a vacancy. HSE06's levels passed their lab check, missing 55 measured ones, mostly in Si, Ge and GaN, by 0.13 eV on average (10% of the gap), while HISS's and r²SCAN's failed it. HSE06's differences within a host missed by 0.14 eV, nearly their own mean size, its only three in oxides were about 0.4 eV too shallow, and no gate oxide or silicon nitride was checked."], "members": [{"member": "(+3/+2)", "note": "It lies on site 1 of Ga's 2 kinds (4 O at a mean 1.84 Å in the crystal). Its own record has further notes. It's outside the gap in r²SCAN.", "HSE06": 0.33, "DD-r²SCAN": 0.69, "r²SCAN": -0.05}, {"member": "(+1/0)", "note": "It lies on site 2 of Ga's 2 kinds (6 O at a mean 2.00 Å in the crystal).", "HSE06": 1.21, "DD-r²SCAN": 1.46, "HISS": 1.36, "r²SCAN": 0.8}]}, {"quantity": "the mean of the two charges' relaxation energies, in eV", "methods_and_checks": ["DFT, in supercells of 120 to 224 sites, with the screened hybrid HSE06, r²SCAN with 1/ε∞ of exact exchange (DD-r²SCAN), the middle-range hybrid HISS and plain r²SCAN. Each has its own band edges and its own curves, along the line between the two charges' minima. A small v is a vacancy. These missed their lab check: 20 in HSE06, mostly in GaN, were too large by 0.17 eV on average (53% of their mean), as an offset and not a factor, though changes within a host were good to 28%."], "members": [{"member": "(+3/+2)", "note": "It lies on site 1 of Ga's 2 kinds (4 O at a mean 1.84 Å in the crystal). Its own record has further notes.", "HSE06": 1.14, "DD-r²SCAN": 1.22, "HISS": 1.26, "r²SCAN": 0.95}, {"member": "(+1/0)", "note": "It lies on site 2 of Ga's 2 kinds (6 O at a mean 2.00 Å in the crystal).", "HSE06": 0.94, "DD-r²SCAN": 1.02, "HISS": 1.07, "r²SCAN": 0.8}], "agreement": {"margin": 0.03, "all methods": {"on_each_member's_sign": {"disagree": 0}, "on_each_pair's_order": {"disagree": 0}}, "DD-r²SCAN against HSE06": {"on_each_member's_sign": {"disagree": 0}, "on_each_pair's_order": {"disagree": 0}, "mean_difference": 0.08, "mean_absolute_difference_as_percent_of_the_mean_size": 7.7, "mean_absolute_difference_in_changes_between_members_as_percent_of_their_mean_size": 0.0}, "HISS against HSE06": {"on_each_member's_sign": {"disagree": 0}, "on_each_pair's_order": {"disagree": 0}, "mean_difference": 0.125, "mean_absolute_difference_as_percent_of_the_mean_size": 12.0, "mean_absolute_difference_in_changes_between_members_as_percent_of_their_mean_size": 5.0}, "r²SCAN against HSE06": {"on_each_member's_sign": {"disagree": 0}, "on_each_pair's_order": {"disagree": 0}, "mean_difference": -0.165, "mean_absolute_difference_as_percent_of_the_mean_size": 15.9, "mean_absolute_difference_in_changes_between_members_as_percent_of_their_mean_size": 25.0}}}, {"quantity": "the classical barrier to capturing an electron, in eV, where the level is in the gap and the curves give one under 2.5", "methods_and_checks": ["DFT, in supercells of 120 to 224 sites, with the screened hybrid HSE06, r²SCAN with 1/ε∞ of exact exchange (DD-r²SCAN), the middle-range hybrid HISS and plain r²SCAN. Each has its own band edges and its own curves, along the line between the two charges' minima. A small v is a vacancy. These missed their lab check: half of 16 in HSE06 were 0.12 to 2.3 eV where the measured activation energy is under 0.09, so a high one doesn't show that the real capture is slow."], "members": [{"member": "(+3/+2)", "note": "It lies on site 1 of Ga's 2 kinds (4 O at a mean 1.84 Å in the crystal). Its own record has further notes."}, {"member": "(+1/0)", "note": "It lies on site 2 of Ga's 2 kinds (6 O at a mean 2.00 Å in the crystal)."}]}, {"quantity": "the classical barrier to capturing a hole, in eV, where the level is in the gap and the curves give one under 2.5", "methods_and_checks": ["DFT, in supercells of 120 to 224 sites, with the screened hybrid HSE06, r²SCAN with 1/ε∞ of exact exchange (DD-r²SCAN), the middle-range hybrid HISS and plain r²SCAN. Each has its own band edges and its own curves, along the line between the two charges' minima. A small v is a vacancy. These missed their lab check: half of 16 in HSE06 were 0.12 to 2.3 eV where the measured activation energy is under 0.09, so a high one doesn't show that the real capture is slow."], "members": [{"member": "(+3/+2)", "note": "It lies on site 1 of Ga's 2 kinds (4 O at a mean 1.84 Å in the crystal). Its own record has further notes.", "DD-r²SCAN": 0.06}, {"member": "(+1/0)", "note": "It lies on site 2 of Ga's 2 kinds (6 O at a mean 2.00 Å in the crystal). r²SCAN's rests on an extended curve.", "HSE06": 0.03, "DD-r²SCAN": 0.07, "HISS": 0.03, "r²SCAN": 0.0}]}]}